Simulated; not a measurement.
{"formula": "TbNiSb", "space_group": "F-43m", "property": "Mössbauer parameters", "of": {"nucleus": "121Sb"}, "method": {"name": "r²SCAN", "program": "our DFT code", "known_error": "In our tests its isomer shifts missed 16 measured ones by 0.5 mm/s on average, and its quadrupole couplings missed 83 measured ones of various elements, three of them Sb's, by 10% in the median."}, "notes": ["The parameters are for atoms at rest. Velocities are for the γ ray of 37.13 keV.", "The isomer shift is against InSb, from the density at the nucleus by a straight line that is fitted to the measured shifts of 16 sites. In our tests that line put InSb itself at +0.47 mm/s, and not at zero. How well it ranks similar crystals hasn't been tested. Any hyperfine field from the 4f moments of Tb is left out.", "The values leave out spin–orbit coupling.", "The remaining notes are on the crystal's structure and ground state.", "Tb is calculated as trivalent, with its 4f electrons held in the core, so their moment and levels are left out. Its PAW file is pslibrary's, regenerated with an added f projector that was set by agreement with VASP.", "The ground state's values with spin–orbit coupling are our DFT code's without it, plus the changes that VASP finds in r²SCAN, since our DFT code can't add it with our PAW files that hold 4f electrons in the core."], "caution": "The crystal's structure or ground state is in some doubt; see the notes after the results.", "structure": {"cell": {"a": 6.333}, "sites": [["Tb", "4a", 0, 0, 0], ["Ni", "4c", 0.25, 0.25, 0.25], ["Sb", "4b", 0.5, 0.5, 0.5]], "relaxed_in": "r²SCAN", "starting_structure": "a measured one from the Crystallography Open Database"}, "values": {"sites": {"Sb": {"isomer_shift_mm_per_s": 2.08, "quadrupole_coupling_mm_per_s": 0}}}, "ground_state": {"method": "r²SCAN", "program": "our DFT code", "energy_above_hull_meV_per_atom": 0, "magnetic_order_without_4f_moments": "none"}, "notes_on_the_results": {"notes": ["By Löwdin's projections, Sb's valence shell holds 1.50 s and 3.81 p electrons. These counts move charge from anions to cations, so they compare only between sites with like neighbours, and to about 0.03 electron. In a few test crystals an s electron was worth about −19 mm/s of shift, and a p electron +1.", "The remaining notes are on the crystal's structure and ground state.", "Learned potentials relaxed some other structures of this formula and put them higher, and DFT didn't calculate them, so one may still be lower.", "Without spin–orbit coupling, a narrow gap in r²SCAN of a compound of Sb, Te, Hg or Tl can be too wide as well as too narrow."]}, "run_times": {"this_property": ["Our DFT code, r²SCAN single point with electric field gradients (3 atoms, 9×9×9 k-mesh): 4 s on 4 vCPUs (AMD EPYC).", "Our DFT code, r²SCAN single point (3 atoms, 9×9×9 k-mesh): 4 s on 4 vCPUs (AMD EPYC).", "Together these used 32 vCPU-seconds."]}}